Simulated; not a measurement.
{"formula": "V3Si", "space_group": "Pm-3n", "property": "dilute substitutional solute", "of": {"solute": "Sb"}, "method": {"name": "r²SCAN supercell, relaxed in a fixed cell and corrected for its strain", "program": "dft", "known_error": "In pure non-magnetic metals, plain r²SCAN missed 22 measured heats of solution by 0.13 eV on average and up to 0.5, 32 changes of volume by 0.6 Å³ and up to 3.8, with transition metals' the worst, and 18 bindings with a vacancy by 0.07 eV and up to 0.2, and all three heats at saturation were 0.3 to 0.7 eV too high; no compound was checked; no magnet was checked in this functional."}, "notes": ["One atom of Sb took the place of one of Si or V in a ferromagnetic supercell of 64 atoms that repeats every 9.4 Å, and the atoms were relaxed in the fixed cell. Each of two unlike sites was calculated."], "caution": "The crystal's structure or ground state is in some doubt; see the notes after the results.", "structure": {"cell": {"a": 4.677}, "sites": [["V", "6c", 0.25, 0, 0.5], ["Si", "2a", 0, 0, 0]], "relaxed_in": "r²SCAN", "starting_structure": "a measured one from the Crystallography Open Database"}, "values": {"replaces": "Si", "heat_of_solution_from_its_element_eV": -0.79, "chemical_potential_of_the_replaced_atom_for_that_heat_from_its_element_eV": -1.87, "heat_of_solution_at_saturation_eV": 0.16, "change_of_volume_Å3_per_solute_atom": 8.2}, "ground_state": {"method": "r²SCAN", "program": "dft", "energy_above_hull_meV_per_atom": 0, "magnetic_order": "ferromagnetic", "kind_of_order_is_decided_in_this_method": false}, "notes_on_the_results": {"notes": ["Its heat of solution on Si is −0.79 eV, counted from rhombohedral Sb (space group R-3m), so dissolving it gives off heat. That is for the growth of the host that favours the solute most, with a chemical potential, counted from the element at 0 K, of −1.87 eV for Si, in equilibrium with solid V₁₃Si₃ from our own calculations. The heat would be 1.19 eV on V, in the growth that favours each. So those differences needn't be site preferences. The Sb prefers the site of Si to that of V by 2.20 eV where the host is grown poorest in Si, and the site of Si to that of V by 1.29 eV where it is poorest in V. At saturation the heat on Si is 0.16 eV, with chemical potentials, counted from the elements at 0 K, of −0.27 eV for Sb and −1.19 eV for Si, in equilibrium with solid V₃Sb from the Materials Project. The higher the heat at saturation, the less dissolves.", "With the Sb on Si, relaxing moves the nearest atoms: 12 V by 0.10 Å outwards. The Sb stays on the site, and as nearest neighbours has 12 V at 2.71 Å. By the cell's stress and the host's bulk modulus, each atom of Sb would swell the crystal by 8.2 Å³, or 64% of a mean atom's volume. For the fixed cell's strain, 0.03 eV has been taken off its energy there. For a large misfit, larger cells changed the heats by up to 0.2 eV in our three tests, and may change them by more. The Sb has next to no moment. It changes the crystal's net moment by −4.05 μB.", "On V the Sb would change the volume by +8.6 Å³, and has 10 V at 2.52 to 2.89 Å and 4 Si at 2.78 Å.", "No site between the atoms was calculated. Each cell was relaxed again after the Sb had been pushed 0.3 Å off its place, so that no symmetry could hold it. That gained no more than 0.02 eV. A lower form may still have been missed. Zero-point motion and the entropy of vibrations are left out.", "The remaining notes are on the crystal's structure and ground state.", "The magnetic order is undecided, since the lowest states are too close to rank with confidence. DFT often gives a metal weak moments that the real one lacks, so this one's may not be real."]}, "run_times": {"this_property": ["Choice of a supercell: 6 s on 16 vCPUs (AMD EPYC).", "r²SCAN single point (8 atoms, 2,048 k-points, spin-polarised): 15 s on 4 vCPUs (AMD EPYC).", "r²SCAN single point, 2 runs (8 atoms, 2,048 k-points, spin-polarised): 19 to 21 s each on 4 vCPUs (AMD EPYC).", "r²SCAN single point, 2 runs (64 atoms, 256 k-points): 1.9 min (spin-polarised) and 2.3 min on 16 vCPUs (AMD EPYC).", "r²SCAN relaxation in a fixed cell, 7 runs (64 atoms, 3×3×3 k-mesh): from 29 s (spin-polarised, 4 steps) to 5.5 min (spin-polarised, 5 steps) on 16 vCPUs (AMD EPYC), summing to 15 min.", "Together these used 5.2 vCPU-hours.", "Its runs, timed or not, include those on the perfect crystal, but not any shared ones behind its elements' energies and its competing phases."]}}